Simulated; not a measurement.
{"formula": "InVO4", "space_group": "Cmcm", "property": "thermal expansion", "method": {"name": "the quasi-harmonic approximation to first order (Grüneisen's relation), by finite displacements in r²SCAN", "program": "The DFT code for the forces and stresses, with our own scripts for the phonons and their sums", "known_error": "In our test of r²SCAN on 31 insulators without moments, mostly simple and all bonded in three dimensions, the mean coefficient near 300 K was typically 9% from the measured one, and nine in ten were within 20%, while the seven whose axes were compared, all uniaxial, were typically 1 × 10⁻⁶/K off along an axis and 4 at worst, which a crystal that expands more may exceed."}, "notes": ["The phonons are frozen waves at 2 special wavevectors, in supercells of up to 48 atoms, with the crystal pulled and pushed by up to 0.8%.", "The modes and the stiffness are kept as at 0 K, so above 300 K a real crystal's coefficient usually rises further than these do.", "The full quasi-harmonic approximation, which lets the crystal soften as it swells and here, as a simplification, takes each frequency as a straight line in the strain, tends to overshoot in insulators.", "The listed modes are at the volume of 0 K, and their Grüneisen parameters are for pressure from all sides. A single mode's is less sure than a group's, above all at a low frequency.", "Left out are defects, melting and other changes of phase, and any anharmonicity beyond the modes' shift with strain.", "A mean coefficient is over the directions, and at one temperature unless a range is named. The bulk moduli are Reuss's bound. Those at 0 and 300 K are the static lattice's at those temperatures' volumes, so they have only the softening that comes from swelling. The modes are grouped by frequency, and their Grüneisen parameters are weighted by heat capacity. Those, the thermal pressures and any compliances are at the volume of 0 K with zero-point motion, and the mean coefficient is the thermal pressure over three times the modulus there.", "Wavevectors q are in the reciprocal axes of the conventional cell.", "The remaining notes are on the crystal's structure and ground state.", "In our tests on thirteen oxides of pentavalent V, the gap in r²SCAN was from 13% narrower than the measured one to 30% wider, and more often wider."], "structure": {"cell": {"a": 5.745, "b": 8.523, "c": 6.645}, "sites": [["In", "4a", 0, 0, 0], ["V", "4c", 0, 0.3599, 0.25], ["O", "8f", 0, 0.248, 0.0458], ["O", "8g", 0.2431, 0.9752, 0.25]], "relaxed_in": "r²SCAN", "starting_structure": "a measured one from the Crystallography Open Database"}, "values": {"mean_linear_expansion_at_300_K_1e-6_per_K": 4.8, "expansion_by_axis_at_300_K_1e-6_per_K": {"a": 2.4, "b": 4.2, "c": 7.7}, "thermal_pressure_by_axis_at_300_K_MPa_per_K": {"a": 1.4, "b": 0.92, "c": 1.5}, "compliances_at_0_K_per_TPa": {"S11": 6.65, "S22": 12.5, "S33": 8.5, "S12": -3.39, "S13": -2.47, "S23": -1.72}, "mean_linear_expansion_by_temperature_1e-6_per_K": {"100 K": 1.3, "200 K": 3.5, "300 K": 4.8, "400 K": 5.5, "500 K": 5.9, "700 K": 6.3, "1000 K": 6.5, "1300 K": 6.6}, "mean_linear_expansion_from_300_to_1000_K_1e-6_per_K": 6.0, "fully_quasi_harmonic_expansion_at_300_K_1e-6_per_K": 4.9, "mean_gruneisen_parameter_at_300_K": 0.51, "mean_frequency_by_third_of_the_modes_cm-1": {"lowest": 146, "middle": 324, "highest": 709}, "gruneisen_parameter_by_third_of_the_modes": {"lowest": 0.2, "middle": 0.7, "highest": 0.8}, "part_of_mean_expansion_by_third_of_the_modes_1e-6_per_K": {"lowest": 0.9, "middle": 2.4, "highest": 1.5}, "thermal_pressure_at_300_K_MPa_per_K": 1.1, "zero_point_swelling_percent_of_volume": 0.62, "volume_at_300_K_Å3_per_atom": 13.67, "density_at_300_K_g_per_cm3": 4.65, "static_bulk_modulus_GPa": 81, "bulk_modulus_at_0_K_GPa": 80, "bulk_modulus_at_300_K_GPa": 79, "heat_capacity_at_constant_pressure_at_300_K_J_per_K_mol_atoms": 18.4, "specific_heat_at_300_K_J_per_g_K": 0.481, "calculated_wavevectors": [{"at": "q = (1/2, 0, 1/4)", "percent_of_zone": 50.0, "modes_as_cm-1_and_gruneisen_parameter": [[79, -0.7], [94, -0.1], [100, -0.3], [101, 0.3], [131, 0.5], [149, 0.8], [151, 0.7], [155, 0.5], [190, -0.15], [196, -0.04], [205, 0.41], [234, 0.57], [237, 0.4], [242, 0.83], [285, 0.69], [295, 1.12], [309, 0.93], [320, 1.05], [333, 0.67], [345, 1.05], [354, 0.2], [364, 0.29], [406, 0.46], [408, 0.32], [427, 0.9], [430, 1.28], [442, 1.28], [475, 1.09], [718, 0.85], [732, 0.8], [763, 0.79], [819, 0.65], [915, 0.28], [916, 0.27], [937, 0.16], [954, 0.18]]}, {"at": "q = (0, 1/2, 1/4)", "percent_of_zone": 50.0, "modes_as_cm-1_and_gruneisen_parameter": [[56, -0.3], [69, -0.3], [96, -0.2], [99, 0.1], [109, 0.4], [136, 0.6], [159, 0.8], [164, -0.4], [178, -0.26], [205, 0.43], [216, 0.51], [230, 0.46], [230, 1.51], [240, 1.01], [243, -0.27], [265, 1.66], [314, 1.42], [337, 0.37], [353, 1.19], [362, 0.27], [362, 0.44], [372, 0.35], [390, 1.17], [396, 0.31], [411, 0.41], [436, 1.35], [454, 1.12], [485, 0.99], [670, 1.0], [688, 0.95], [790, 0.74], [807, 0.69], [903, 0.23], [918, 0.23], [939, 0.17], [987, 0.12]]}]}, "measured": ["The measured bulk modulus is 69 GPa, at room temperature, by x-ray diffraction under pressure, on a powder (Errandonea et al., Inorganic Chemistry, 2013).", "Measured: bulk modulus 69 GPa (CrVO4-type).", "Measured on InVO4 (phase not stated): density 4.61 g/cm³ (crystalline phase).", "Measured: volume 13.53 Å³/atom (diffraction)."], "ground_state": {"method": "r²SCAN", "program": "dft", "energy_above_hull_meV_per_atom": 0, "magnetic_order": "none"}, "notes_on_the_results": {"notes": ["As a check, a set that samples the zone more coarsely (3 special wavevectors, in supercells of up to 24 atoms) gives a mean coefficient of 5.0 × 10⁻⁶/K and a mean Grüneisen parameter of 0.54. Along an axis the two sets' coefficients differ by up to 0.4 × 10⁻⁶/K. Both sets were chosen by the learned potentials PET-OMAD and PET-MAD, which give 5.0 and 6.0 × 10⁻⁶/K for the mean coefficient, on structures that the potentials relaxed and DFT didn't.", "In the coarser set of wavevectors, the Grüneisen parameters of the groups of modes differ by up to 0.06, and their mean frequencies by up to 1%.", "Modes with a negative Grüneisen parameter cancel 10% of what the rest adds to the mean coefficient. In the coarser set that share is 9%.", "In DFT the crystal has no imaginary mode at the wavevectors that were calculated for these numbers, near the volume that zero-point motion gives it. It is stable throughout the zone in the learned potentials PET-OMAD, PET-MAD and PET-OMat, on structures that the potentials relaxed and DFT didn't.", "A separate calculation of its harmonic spectrum, by frozen waves, found no imaginary mode at its own wavevectors."]}, "run_times": {"this_property": ["The learned potential PET-OMAD, relaxation, and quasi-harmonic phonons in supercells (12-atom unit cell): 2.3 min on 4 vCPUs (AMD EPYC).", "The learned potential PET-MAD, relaxation, and quasi-harmonic phonons in supercells (12-atom unit cell): 3.0 min on 4 vCPUs (AMD EPYC).", "The learned potential PET-OMat, relaxation, and quasi-harmonic phonons in supercells (12-atom unit cell): 2.4 min on 4 vCPUs (AMD EPYC).", "r²SCAN single point, 152 runs: from 9 s (12 atoms, 144 k-points) to 85 s (24 atoms, 36 k-points) on 4 vCPUs (AMD EPYC), summing to 90 min.", "r²SCAN single point, 120 runs (48 atoms): from 16 s (16 k-points) to 35 s (18 k-points) on 16 vCPUs (AMD EPYC), summing to 47 min.", "Together these used 19 vCPU-hours."]}}